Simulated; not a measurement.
{"formula": "CsTl3Te2", "space_group": "Immm", "property": "orbital make-up of the electronic states", "method": {"name": "r²SCAN+rVV10, with Löwdin's projections of the states", "program": "our DFT code", "known_error": "In our tests on 61 crystals, our DFT code and VASP agreed within 0.05 eV on a centre and 1 point on a share nine times in ten, but another choice of orbitals often changes a share by 10 to 60% of itself, and typically moves a centre by 0.1 eV, or by 0.3 for an early metal's d and 0.7 for a metal's p."}, "notes": ["Our DFT code projects the states on free atoms' orbitals, made orthogonal by Löwdin's method, and our own script averages over energy, so counts and shares are approximate.", "A shell's centre is the mean energy of the middle 80% of its filled states, over all its element's atoms, and its marks are the means around their 10% and 90% points. Its count includes its share of the bonds, so a formally empty shell has one too.", "Energies are from the valence-band top, and states are counted down to −17 eV. A shell may have gaps between its marks, so its centre is a mean and needn't be a level. Weight in a distant band can pull a mark far out, and the centre too.", "The shares of the highest filled and the lowest empty state are means over any states that are degenerate with them. Those within 0.3 eV can differ, since a flatter band nearby can outweigh that state.", "The rest of the states lies in shells that aren't named, such as most elements' outer s, or in no orbital, as between the atoms. Most metals' empty p shells aren't projected on, so their neighbours' counts and shares take in part of that weight.", "The empty d shell of Cs isn't projected on, so the other atoms' shares take in part of that weight.", "These states are calculated without spin–orbit coupling, which would split Cs 5p, Te 5p and Tl 6p.", "The remaining notes are on the crystal's structure and ground state.", "Without spin–orbit coupling, a narrow gap in r²SCAN+rVV10 of a compound of Sb, Te, Hg or Tl can be too wide as well as too narrow."], "structure": {"cell": {"a": 4.774, "b": 11.944, "c": 16.532}, "sites": [["Cs", "4i", 0, 0, 0.122], ["Tl", "4g", 0, 0.3686, 0], ["Tl", "8l", 0, 0.1915, 0.3196], ["Te", "4h", 0, 0.3066, 0.5], ["Te", "4j", 0.5, 0, 0.3092]], "relaxed_in": "r²SCAN+rVV10", "starting_structure": "a calculated one from the Alexandria database"}, "values": {"filled_shells": {"Cs 5p": {"electrons_per_atom": 5.9, "centre_eV": -9.24, "lower_mark_eV": -9.6, "upper_mark_eV": -9.0}, "Tl 6s": {"electrons_per_atom": 1.8, "centre_eV": -5.43, "lower_mark_eV": -7.1, "upper_mark_eV": -1.2}, "Tl 6p": {"electrons_per_atom": 1.2, "centre_eV": null, "lower_mark_eV": null, "upper_mark_eV": -1.1}, "Te 5s": {"electrons_per_atom": 1.8, "centre_eV": -10.61, "lower_mark_eV": -11.8, "upper_mark_eV": -7.8}, "Te 5p": {"electrons_per_atom": 4.5, "centre_eV": -1.87, "lower_mark_eV": -4.5, "upper_mark_eV": -0.7}}, "shares_within_0.3_eV_of_the_valence_band_top_percent": {"Te 5p": 65, "Tl 6s": 22, "Tl 6p": 8, "Te 5s": 1, "the rest": 4}, "shares_within_0.3_eV_of_the_conduction_band_bottom_percent": {"Tl 6p": 66, "Te 5p": 13, "Te 5s": 9, "Tl 6s": 6, "the rest": 6}, "shares_of_the_highest_filled_state_percent": {"Te 5p": 66, "Tl 6s": 22, "Tl 6p": 9, "Te 5s": 1, "the rest": 2}, "shares_of_the_lowest_empty_state_percent": {"Tl 6p": 70, "Te 5s": 10, "Te 5p": 9, "Tl 6s": 5, "the rest": 6}}, "ground_state": {"method": "r²SCAN+rVV10", "program": "our DFT code", "energy_above_hull_meV_per_atom": 58, "magnetic_order": "none"}, "notes_on_the_results": {"notes": ["Part of Tl 6p lies far down, among the s bands, which pull its lower mark down to −10.5 eV, and can pull its centre too, which comes out at −3.58 eV, so neither is given as a value.", "The highest energy at which Cs 5p holds most of the states is −8.99 eV, and the next band begins 1.80 eV above that."]}, "run_times": {"this_property": ["Our DFT code, r²SCAN+rVV10 single point with density of states (12 atoms, 7×7×7 k-mesh, 13×13×13 k-mesh for the density of states): 71 s on 16 vCPUs (AMD EPYC)."]}}